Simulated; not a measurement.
{"formula": "Zr2ON2", "space_group": "P1", "property": "point defect", "of": {"defect": "interstitial H"}, "method": {"name": "HSE06 supercell at one k-point, with the atoms held where r²SCAN left them after a search in PBEsol, and corrected for its size", "program": "VASP 6.6.1, with our DFT code for the band gap and the permittivities, and pydefect 0.10.1 for the correction", "known_error": "Hydrogen's levels were 0.09 eV from measured ones on average in eight semiconductors."}, "notes": ["Charges from +1 to −1 were calculated, in a supercell of 80 atoms whose images lie 10.1 Å apart. There, at one mean-value k-point, away from Γ, VASP relaxed twelve defect structures with PBEsol, and then, with r²SCAN, the best at each charge that the defect held. A relaxation stops, often at its first step in the second functional, once it is predicted to gain under 4 meV more in the first or 8 meV in the second, and that gain is counted. One that runs out of steps may have up to 50 meV left. The size correction (after Kumagai and Oba) uses a static permittivity of 26 to 30 by axis.", "Only its likeliest places were calculated, so a lower one may have been missed. Only the nearest neighbours are listed, so longer bonds may be left out.", "The remaining notes are on the crystal's structure and ground state.", "The gap in r²SCAN is typically 20 to 30% too narrow, by our tests."], "caution": "Some of these results are doubtful; see the notes after them.", "structure": {"cell": {"a": 8.784, "b": 8.788, "c": 8.79, "alpha": 109.63, "beta": 109.41, "gamma": 109.35}, "sites": [["Zr", "1a", 0, 0, 0], ["Zr", "1a", 0.0012, 0.4944, 0.5106], ["Zr", "1a", 0.0302, 0.2719, 0.8198], ["Zr", "1a", 0.21, 0.2385, 0.5383], ["Zr", "1a", 0.2387, 0.0142, 0.7858], ["Zr", "1a", 0.2442, 0.5279, 0.2992], ["Zr", "1a", 0.2882, 0.8159, 0.0389], ["Zr", "1a", 0.4627, 0.7696, 0.749], ["Zr", "1a", 0.4892, 0.0564, 0.5672], ["Zr", "1a", 0.5119, 0.5708, 0.0764], ["Zr", "1a", 0.529, 0.2729, 0.3287], ["Zr", "1a", 0.7157, 0.7443, 0.5426], ["Zr", "1a", 0.7391, 0.5291, 0.7797], ["Zr", "1a", 0.7413, 0.0186, 0.2923], ["Zr", "1a", 0.7876, 0.3154, 0.0439], ["Zr", "1a", 0.9616, 0.7697, 0.2564], ["O", "1a", 0.0242, 0.7512, 0.0315], ["O", "1a", 0.2342, 0.5567, 0.0456], ["O", "1a", 0.2908, 0.3005, 0.824], ["O", "1a", 0.4725, 0.4809, 0.2714], ["O", "1a", 0.5227, 0.0641, 0.8366], ["O", "1a", 0.7342, 0.2477, 0.2363], ["O", "1a", 0.7813, 0.2852, 0.7797], ["O", "1a", 0.9894, 0.0372, 0.2551], ["N", "1a", 0.0071, 0.2542, 0.0601], ["N", "1a", 0.0186, 0.5684, 0.2999], ["N", "1a", 0.2052, 0.7559, 0.7557], ["N", "1a", 0.2159, 0.9833, 0.5178], ["N", "1a", 0.2618, 0.49, 0.5256], ["N", "1a", 0.2816, 0.0721, 0.0606], ["N", "1a", 0.4769, 0.3012, 0.5524], ["N", "1a", 0.4851, 0.7976, 0.5154], ["N", "1a", 0.5129, 0.0191, 0.324], ["N", "1a", 0.5205, 0.7866, 0.0185], ["N", "1a", 0.7003, 0.5104, 0.012], ["N", "1a", 0.72, 0.7672, 0.8053], ["N", "1a", 0.7611, 0.7989, 0.3323], ["N", "1a", 0.7878, 0.5335, 0.556], ["N", "1a", 0.974, 0.2637, 0.5613], ["N", "1a", 0.9777, 0.9957, 0.742]], "relaxed_in": "r²SCAN", "starting_structure": "a calculated one from the Materials Project"}, "values": {"host_band_gap_eV": 2.65, "stable_charges": [1, -1], "transition_levels": [{"charges": "+1/-1", "above_valence_band_eV": 2.08, "below_conduction_band_eV": 0.57}]}, "ground_state": {"method": "r²SCAN", "program": "our DFT code", "energy_above_hull_meV_per_atom": 0, "magnetic_order": "none"}, "notes_on_the_results": {"notes": ["VASP then ran HSE06 on three of the defect's structures and on the perfect cell, with the atoms held. Those are the states that were stable in r²SCAN or might become so, and the hybrid hasn't tested any other charge. The valence-band top is the perfect cell's highest level, moved by r²SCAN's step from its k-point to the true top, and the gap of 2.6 eV is HSE06's by our DFT code.", "As the Fermi level rises through the gap, the defect's charge goes from +1 to −1. (+1/−1) lies 2.08 eV above the valence-band top and 0.57 eV below the conduction-band bottom. It takes more than one electron at once (negative U), and there the charge 0 lies 0.56 eV higher by a hydrogen-like estimate.", "Counting from the valence-band top, the study from r²SCAN's energies, in the same gap, has (+1/−1) at 2.00 eV.", "At a charge of +1, it has 1 N at 1.05 Å. At a charge of −1, it has 4 Zr at 2.12 to 2.26 Å, 2 O at 2.36 to 2.45 Å and 4 N at 2.41 to 2.49 Å.", "HSE06 often makes so wide a gap too narrow, by a few tenths of an eV or, in the widest, by over 2 eV, so levels may lie further from one edge or both than is given, and one just inside the true gap may be missed.", "Another form of this crystal is 2 meV per atom lower, so this one may be unstable to a distortion that this supercell can't hold."]}, "run_times": {"this_property": ["Our DFT code, r²SCAN single point (40 atoms, 3×3×3 k-mesh): 23 s on 16 vCPUs (Intel Xeon).", "Our DFT code, HSE06 single point with band energies (40 atoms, 3×3×3 k-mesh, bands at 2 k-points): 7.7 min on 32 vCPUs (Intel Xeon).", "Our DFT code, r²SCAN single point with band energies (40 atoms, 48 k-points, bands at 4 k-points): 19 s on 16 vCPUs (Intel Xeon).", "Our DFT code, r²SCAN DFPT Γ-point phonons, permittivity and Born charges with their ground state (40 atoms, 3×3×3 k-mesh, further k-points of its own for the field's response): 8.4 min on 16 vCPUs (Intel Xeon).", "pydefect, finite-size charge corrections, 15 runs: 2 to 3 s each on 4 vCPUs, summing to 31 s.", "Its runs, timed or not, include those on the perfect crystal, and the semilocal search for the defect's structures."]}}